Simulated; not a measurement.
{"formula": "In0.883Ga0.117N", "space_group": "P6_3mc", "property": "random alloy", "of": {"alloy": "In1-xGaxN", "x": 0.117}, "method": {"name": "r²SCAN on a special quasirandom cell of 120 atoms, at 0 K and without the entropy of mixing; the gap is HSE06's without spin–orbit coupling, self-consistent on one k-point, plus what a dense mesh adds in the end members, and with degenerate band edges averaged", "program": "The DFT code, and icet 4.0 for the arrangement", "known_error": "In our tests on 14 alloys of tetrahedral semiconductors, the gap (with spin–orbit coupling, where that was calculated) was on average 0.2 eV narrower than the measured one (mostly at low temperature); and two nitrides' bowing was on average 0.4 eV too small."}, "notes": ["The distances are means over each shared site's 4 nearest atoms.", "The formation energy is relative to tetragonal In, α-Ga and N₂ molecules.", "Our list of phases has no other structure of this formula, so none was compared."], "values": {"band_gap_eV": 0.87, "band_gap_with_spin_orbit_eV": 0.87, "gap_type": "direct", "valence_top_at": "Γ", "conduction_bottom_at": "Γ", "bowing_at_this_x_eV": 0.98, "end_members_gaps_in_this_structure_eV": {"InN": 0.67, "GaN": 3.2}, "mixing_energy_meV_per_atom": 16.7, "interaction_parameter_eV_per_shared_site": 0.325, "formation_energy_eV_per_atom": -0.148, "density_g_per_cm3": 6.82, "volume_Å3_per_atom": 15.04, "volume_above_vegards_law_percent": -0.1, "mean_nearest_neighbour_distances_Å": {"In–N": 2.16, "Ga–N": 1.99}}, "structure": {"cell": {"a": 3.504, "c": 5.659}, "sites": [[{"In": 0.883, "Ga": 0.117}, "2b", "1/3", "2/3", 0], ["N", "2b", "1/3", "2/3", 0.3791]], "relaxed_in": "r²SCAN", "starting_structure": "one between the relaxed InN and GaN, both begun in the structure of InN, which is a measured one from the Crystallography Open Database"}, "ground_state": {"method": "r²SCAN", "program": "dft", "energy_above_hull_meV_per_atom": 17}, "notes_on_the_results": {"notes": ["The structure is the supercell's average, in InN's symmetry, and the atoms lie up to 0.21 Å from its sites. A learned potential took the relaxation's first steps, and DFT finished it."]}, "run_times": {"this_property": ["r²SCAN single point, 7 runs (4 atoms): from 2 s (600 k-points, light settings) to 6 s (196 k-points, spin-polarised) on 4 vCPUs, summing to 28 s.", "r²SCAN relaxation, 2 runs (4 atoms): 2 s (245 k-points, 3 steps) and 13 s (847 k-points, 4 steps) on 4 vCPUs.", "r²SCAN relaxation, 2 runs: 10 s (4 atoms, 4,332 k-points, 2 steps) and 9.9 min (120 atoms, 2×2×2 k-mesh, 4 steps) on 16 vCPUs.", "r²SCAN single point with band energies, 6 runs (4 atoms): from 1 s (245 k-points, bands at 3 k-points) to 9 s (847 k-points, bands at 300 k-points) on 4 vCPUs, summing to 19 s.", "r²SCAN single point with band energies (120 atoms, 1 k-point, bands at 1 k-point): 87 s on 16 vCPUs (AMD EPYC).", "The learned potential PET-MAD, relaxations of the shaken end members, with the choice of their supercell (120 atoms): 82 s on 4 vCPUs (AMD EPYC).", "HSE06 single point with band energies, 4 runs (4 atoms, bands at 1 k-point): from 10 s (320 k-points) to 13 s (30 k-points) on 16 vCPUs (AMD EPYC), summing to 47 s.", "icet and the learned potential PET-MAD, search for a special quasirandom structure, and its relaxation to start DFT from (120 atoms): 44 s on 4 vCPUs (Intel Xeon).", "r²SCAN+SOC single point with band energies, 2 runs (4 atoms, 30 k-points, bands at 1 k-point): 5 to 6 s each on 4 vCPUs (AMD EPYC).", "HSE06 single point with unfolded bands (120 atoms, 1 k-point, bands at 1 k-point): 20 min on 16 vCPUs (AMD EPYC).", "Together these used 8.9 vCPU-hours.", "Its runs, timed or not, include those on its pure end members."]}}